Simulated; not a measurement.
{"formula": "Li4BaCu3F12", "space_group": "Im-3", "property": "electric field gradients and quadrupole couplings", "method": {"name": "r²SCAN+U (U = 3 eV on Cu)", "program": "dft", "known_error": "In our tests on 74 crystals, none a known magnet or with a U, 83 quadrupole couplings lay typically 10% from the measured ones, but small ones can be far off, and in four salts with nearly degenerate d orbitals Fe's Mössbauer splittings were mostly 1.6 to 3 times too large."}, "notes": ["The gradients are for atoms at rest. Vzz is the tensor's principal value of largest size. A coupling is the size of eQVzz/h, for the isotope's tabulated quadrupole moment Q (Stone, IAEA, INDC(NDS)-0833, 2021).", "The gradients are those of the magnetic state, whose order, uneven filling of the orbitals or slight distortion can give a site a gradient or an asymmetry that the structure's symmetry forbids. Where it makes a site's atoms differ, the largest is given. An NQR line leaves out the hyperfine field of that order, which would split it.", "The remaining notes are on the crystal's structure and ground state.", "In our tests on five chlorides and bromides, the gap in r²SCAN with a U was up to 1.5 eV too narrow. We have tested no fluoride, whose gap may be several eV too narrow.", "r²SCAN+U can choose the wrong magnetic order, or give one to a crystal that really has none."], "caution": "The crystal's structure or ground state is in some doubt; see the notes after the results.", "values": {"sites": {"Li": {"Vzz_1e21_V_per_m2": 0.099, "asymmetry": 0.0, "isotope": "7Li", "quadrupole_coupling_size_MHz": 0.096, "highest_NQR_line_MHz": 0.048}, "Ba": {"Vzz_1e21_V_per_m2": 0.0}, "Cu": {"Vzz_1e21_V_per_m2": -16.4, "asymmetry": 0.06, "Vzz_axis": "along ⟨100⟩", "isotope": "63Cu", "quadrupole_coupling_size_MHz": 87.0, "highest_NQR_line_MHz": 43.5}, "F": {"Vzz_1e21_V_per_m2": 7.45, "asymmetry": 0.27}}}, "structure": {"cell": {"a": 7.529}, "sites": [["Li", "8c", 0.25, 0.25, 0.25], ["Ba", "2a", 0, 0, 0], ["Cu", "6b", 0, 0.5, 0.5], ["F", "24g", 0, 0.1752, 0.3168]], "relaxed_in": "r²SCAN+U (U = 3 eV on Cu)", "starting_structure": "a calculated one from the Alexandria database"}, "ground_state": {"method": "r²SCAN+U", "program": "dft", "energy_above_hull_meV_per_atom": 0, "magnetic_order": "ferromagnetic", "kind_of_order_is_decided_in_this_method": false}, "notes_on_the_results": {"notes": ["Among the atoms of Cu, Vzz lies along 3 different directions.", "By Löwdin's projections, Cu's d orbitals hold 9.17 electrons, and dxy + dx²−y² − (dxz + dyz)/2 − dz² is −0.75, with z along the axis of Vzz. These counts move charge from anions to cations, so they compare only between sites with like neighbours, and to about 0.03 electron. A positive imbalance makes Vzz more positive, but uneven p orbitals, which aren't counted, often outweigh it.", "The remaining notes are on the crystal's structure and ground state.", "The magnetic order is undecided, since the lowest states are too close to rank with confidence.", "The electrons with a U may settle in several states, and this is the lowest that a search found in this cell."]}, "run_times": {"this_property": ["r²SCAN+U single point with electric field gradients (20 atoms, 6×6×6 k-mesh, spin-polarised): 46 s on 4 vCPUs (Intel Xeon).", "r²SCAN+U single point (20 atoms, 6×6×6 k-mesh, spin-polarised): 56 s on 4 vCPUs (Intel Xeon).", "Together these used 6.8 vCPU-minutes."]}}